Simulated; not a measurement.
{"formula": "Y3Sb2As", "space_group": "I4/mmm", "property": "Mössbauer parameters", "of": {"nucleus": "121Sb"}, "method": {"name": "r²SCAN+rVV10", "program": "dft", "known_error": "In our tests its isomer shifts missed 16 measured ones by 0.5 mm/s on average, and its quadrupole couplings missed 83 measured ones of various elements, three of them Sb's, by 10% in the median."}, "notes": ["The parameters are for atoms at rest. Velocities are for the γ ray of 37.13 keV. The coupling is eQVzz, for the ground level's tabulated quadrupole moment Q of −543 mb (Stone, IAEA, INDC(NDS)-0833, 2021).", "The isomer shift is against InSb, from the density at the nucleus by a straight line that is fitted to the measured shifts of 16 sites. In our tests that line put InSb itself at +0.47 mm/s, and not at zero. How well it ranks similar crystals hasn't been tested.", "Spin–orbit coupling is left out, which can move the gradients at and beside Sb. In our tests it moved some heavy elements' by next to nothing, and Bi's in Bi₂Se₃ by over half."], "caution": "Some of these results are doubtful; see the notes after them.", "structure": {"cell": {"a": 4.291, "c": 18.162}, "sites": [["Y", "2a", 0, 0, 0], ["Y", "4e", 0, 0, 0.3405], ["Sb", "4e", 0, 0, 0.168], ["As", "2b", 0, 0, 0.5]], "relaxed_in": "r²SCAN+rVV10", "starting_structure": "a calculated one from the Alexandria database"}, "values": {"sites": {"Sb": {"isomer_shift_mm_per_s": 1.43, "quadrupole_coupling_mm_per_s": -0.46, "Vzz_1e21_V_per_m2": 1.05, "asymmetry": 0, "Vzz_axis": "along c (towards a neighbouring Y)"}}}, "ground_state": {"method": "r²SCAN+rVV10", "program": "dft", "energy_above_hull_meV_per_atom": 34, "magnetic_order": "none"}, "notes_on_the_results": {"notes": ["At Sb, a coarser mesh of k-points changes the quadrupole coupling by 0.07 mm/s.", "By Löwdin's projections, Sb's valence shell holds 1.52 s and 3.99 p electrons, of which the p orbital along the axis of Vzz holds 1.34 electrons, and the two across it 1.33 each on average. These counts move charge from anions to cations, so they compare only between sites with like neighbours, and to about 0.03 electron. In our tests an imbalance of under 0.2 electron followed the gradient poorly. In a few test crystals an s electron was worth about −19 mm/s of shift, and a p electron +1."]}, "run_times": {"this_property": ["r²SCAN+rVV10 single point with electric field gradients (6 atoms, 2,352 k-points): 9 s on 16 vCPUs (AMD EPYC).", "r²SCAN+rVV10 single point with electric field gradients (6 atoms, 1,125 k-points): 27 s on 4 vCPUs (Intel Xeon).", "r²SCAN+rVV10 single point (6 atoms, 512 k-points): 23 s on 4 vCPUs (Intel Xeon).", "Together these used 5.7 vCPU-minutes."]}}